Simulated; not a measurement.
{"formula": "PdPtB", "space_group": "Pmn2_1", "property": "Bader charges", "method": {"name": "r²SCAN, with Bader's analysis of the density", "program": "our DFT code", "known_error": "In our tests on over 100 crystals, our DFT code's and VASP's mean charges of an element differed by 0.01 e in the median, and by about 0.3 e at most, in perchlorates, where our DFT code's match a calculation with all the electrons."}, "notes": ["A Bader charge is not an oxidation state: in a salt it's usually smaller, and in an alloy it also counts how the atoms share the space.", "Our own script averages the atoms' charges, and gives any maximum of the density on a bond between two like atoms of a non-metal or metalloid to those atoms.", "Electrons between the atoms, as in an electride, count as an atom's unless the density has a maximum there.", "The values leave out spin–orbit coupling."], "structure": {"cell": {"a": 3.218, "b": 4.431, "c": 5.448}, "sites": [["Pd", "2a", 0, 0.0033, 0], ["Pt", "2a", 0, 0.495, 0.3231], ["B", "2a", 0, 0.7316, 0.6616]], "relaxed_in": "r²SCAN", "starting_structure": "a calculated one from the Open Quantum Materials Database"}, "values": {"mean_charges_e": {"Pd": 0.02, "Pt": -0.38, "B": 0.36}, "mean_basin_volumes_Å3": {"Pd": 15.2, "Pt": 17.5, "B": 6.1}}, "ground_state": {"method": "r²SCAN", "program": "our DFT code", "energy_above_hull_meV_per_atom": 9, "magnetic_order": "none"}, "notes_on_the_results": {"notes": ["The remaining notes are on the crystal's structure and ground state.", "The crystal lies 9 meV per atom above another structure of this formula, one from Alexandria in space group Pmn2_1 too but with its atoms arranged differently."]}, "run_times": {"this_property": ["Our DFT code, r²SCAN single point with Bader charges (6 atoms, 1,056 k-points): 35 s on 4 vCPUs (AMD EPYC)."]}}